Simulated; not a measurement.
{"formula": "HfZr2N", "space_group": "Cmc2_1", "property": "surface energy and work function", "of": {"face": "(0 2 1)", "terminations": ["Zr, with Zr at 0.18 Å and Zr at 1.37 Å beneath it as cut", "Hf, with Hf at 0.19 Å and N at 0.76 Å beneath it as cut"]}, "method": {"name": "r²SCAN on a slab", "program": "dft", "known_error": "In our r²SCAN tests, work functions were 0.2 eV too low on average and up to 0.7 (37 faces of 16 crystals), and five elements' mean surface energies within 21% of measurement; compounds' are untested."}, "notes": ["The surface stress is rough: in our test on one face of a metal, it went from 0.8 to 1.9 N/m with the mesh and the thickness.", "The cut breaks 31.0 Hf–Zr (3.21 to 3.35 Å), 9.3 Zr–Zr (3.20 to 3.27 Å) and 3.1 Zr–N (2.31 Å) bonds per nm², for the two new faces together.", "The slab's two sides differ, so its energy and stress are their means, and any pair of numbers is in the order of the terminations.", "The slab is bare and stoichiometric. A learned potential (PET-OMat) chose its cut and starting positions, from which r²SCAN relaxed it, with its middle held. A reconstruction may have been missed, and no other thickness was tried.", "The values leave out spin–orbit coupling."], "structure": {"cell": {"a": 3.236, "b": 17.011, "c": 5.204}, "sites": [["Hf", "4a", 0, 0.1144, 0], ["Zr", "4a", 0, 0.2226, 0.4789], ["Zr", "4a", 0, 0.4418, -0.0003], ["N", "4a", 0, 0.3344, 0.7323]], "relaxed_in": "r²SCAN", "starting_structure": "a calculated one from the Alexandria database", "slab": {"atoms": 24, "thickness_A": 13.3, "surface_cell": {"a": 3.24, "b": 10.1, "gamma": 99.2}}}, "values": {"mean_surface_energy_J_per_m2": 2.18, "work_function_eV": [3.22, 3.54], "mean_tensile_surface_stress_averaged_over_directions_N_per_m": 2.2, "outer_atoms_move_out_from_slab_middle_A": [{"Zr": -0.11}, {"Hf": -0.14}]}, "ground_state": {"method": "r²SCAN", "program": "dft", "energy_above_hull_meV_per_atom": 16, "magnetic_order": "none"}, "notes_on_the_results": {"notes": ["Another cut of this face gives 2.23 J/m², as the mean of its two sides."]}, "run_times": {"this_property": ["The learned potential PET-OMat, first guess at the structure, which DFT may not use (8 atoms): 9 s on 4 vCPUs (AMD EPYC).", "The learned potential PET-OMat, screening and relaxations of candidate slabs, 3 runs (at most 112 atoms): from 65 s (1 face) to 3.3 min (15 faces) on 16 vCPUs, summing to 5.6 min.", "r²SCAN relaxation in a fixed cell (16 atoms, 84 k-points, cell with vacuum, 5 steps): 1.8 min on 4 vCPUs (Intel Xeon 6975P-C).", "r²SCAN single point, 3 runs: from 86 s (16 atoms, 187 k-points, cell with vacuum) to 3.3 min (8 atoms, 1,530 k-points) on 4 vCPUs, summing to 6.2 min.", "r²SCAN relaxation in a fixed cell, 4 runs (cell with vacuum): from 90 s (24 atoms, 48 k-points, 7 steps) to 2.9 min (48 atoms, 24 k-points, 7 steps) on 16 vCPUs (AMD EPYC), summing to 9.0 min.", "r²SCAN single point, 7 runs: from 30 s (8 atoms, 1,547 k-points) to 3.0 min (48 atoms, 63 k-points, cell with vacuum) on 16 vCPUs (AMD EPYC), summing to 10 min.", "Together these used 7.1 vCPU-hours.", "These runs were for 5 cuts of its faces together."]}}